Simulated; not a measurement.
{"material": "monolayer WSSe (Se side down) on Ni(110)", "family": "contacts to monolayer semiconductors", "design": {"channel": "Se-down-WSSe", "contact": "Ni", "face": "(110)"}, "method": "r²SCAN+rVV10 with PAW at 420 eV and 0.1 eV of Gaussian smearing relaxes one sheet on a slab at least 6.5 Å thick, from a structure that the learned potential PET-MAD has chosen and relaxed. A metal's values are the mean of two thicknesses. The free sheet's band edges are HSE06's, with spin–orbit shifts from r²SCAN in VASP.", "check_against_measurements": {"summary": "Against published spectra of 18 monolayers on clean conductors (such as those of Bruix et al.), hole barriers were 0.20 eV off (root mean square, and 0.64 at worst), and the change from one channel to another 0.13 eV off, while three monolayer transistors' electron barriers (Xing et al. and Liu et al.) were 0.16 to 0.63 eV under the calculated ones. The change from one contact to another is much less sure: in those spectra it was 0.23 eV off, no better than predicting no change (0.20), and in devices, mostly of thicker flakes that were calculated as one sheet, it was 0.34 eV off against 0.42, a gain that rests on one laboratory's series, with only 5 of 14 large calculated changes measured at half their size or more. One more measured contact gave no result, as its relaxation didn't settle. A later comparison, with one spectrum each of MoSSe, WSSe, PtTe₂, phosphorene, arsenene and PbI₂ (such as that of Sakano et al.), was worse: their hole barriers were 0.38 eV off (0.73 for phosphorene), and a change of channel 0.41 eV, against 0.73 for predicting none. Beyond those, only the dichalcogenides of Mo and W, PtSe₂, InSe and GaSe were compared. The other properties, the metallic compounds and most of the other contacts weren't.", "properties": {"electron barrier": {"bar": "missed, with an error of 0.23 eV in a change of contact in spectra, against 0.20 for predicting no change, though it met the bar in devices and, over all the spectra, for a change of channel", "least_change_taken_as_resolved": "0.45 eV"}, "hole barrier": {"bar": "missed, with an error of 0.23 eV in a change of contact in spectra, against 0.20 for predicting no change, though it met the bar in devices and, over all the spectra, for a change of channel", "least_change_taken_as_resolved": "0.45 eV"}}, "failed": {"a barrier's change between two contacts, against spectra": "an error in a change of 0.23 eV, against a bar of 0.40 and 0.20 for predicting no change, though it beat that against devices"}}, "no_result": "The electrons did not reach self-consistency.", "run_times": ["starting structure from the learned potential PET-MAD, 2 runs (137 to 151 atoms): 73 to 81 s each on 16 vCPUs (AMD EPYC, Intel Xeon).", "r²SCAN+rVV10 relaxation in our DFT code (151 atoms): 3,561 s on 60 vCPUs (AMD EPYC).", "a step, with no result: 5,224 s on 60 vCPUs (AMD EPYC).", "r²SCAN+rVV10 single point in our DFT code (151 atoms): 5,363 s on 60 vCPUs (AMD EPYC).", "r²SCAN+rVV10 relaxation in our DFT code, with no result: 15,799 s on 60 vCPUs (Intel Xeon)."]}